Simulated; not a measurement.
{"formula": "Hf6IrAs2", "space_group": "P-62m", "property": "relaxed structure and formation energy", "method": {"name": "r²SCAN", "program": "dft", "known_error": "On compounds other than oxides and halides in our tests, it missed measured formation enthalpies by 0.06 eV per atom and volumes by 1.6% on average. Its competing phases and elements may have used any of our builds. Put on one zero, their energies agreed within 0.13 meV per atom in nine of ten, but about one magnetic run in fifty ended in another state."}, "notes": ["A learned potential took the relaxation's first steps, and DFT finished it. No distortion of lower symmetry was looked for, except any that an order of spins or orbitals brings, so the crystal may be unstable against one.", "The values with spin–orbit coupling rest on a further run, with no atom moved. All the others leave it out.", "The hull is built from a list of measured and predicted phases of these elements, in the same method. Most of those were relaxed by a learned potential and then loosely by DFT, which in a few left the potential's cell as it was.", "In our tests the cohesive energies of 22 transition metals missed by 0.4 eV per atom on average, and a compound carries its elements' errors in proportion.", "The states at the Fermi level are averaged over about 0.1 eV.", "A label such as Hf1 counts that element's sites, in the structure's order.", "The formation energy is relative to hcp Hf, fcc Ir and black As (not its usual form).", "Our list of phases has no other structure of this formula, so none was compared."], "values": {"formation_energy_eV_per_atom": -0.839, "energy_above_hull_meV_per_atom": 34, "cohesive_energy_eV_per_atom": 6.51, "band_gap_eV": 0.0, "states_at_fermi_level_per_eV_per_atom": 0.51, "unenhanced_sommerfeld_coefficient_mJ_per_K2_per_mol_of_atoms": 1.21, "density_g_per_cm3": 13.49, "volume_Å3_per_atom": 19.33, "magnetic_order": "none", "formation_energy_with_spin_orbit_eV_per_atom": -0.843, "band_gap_with_spin_orbit_eV": 0.0, "states_at_fermi_level_with_spin_orbit_per_eV_per_atom": 0.52, "dimensions_of_bonding": 3, "is_polar": false, "nearest_neighbours_Å": {"Hf–Ir": 2.63, "Hf–As": 2.83}, "neighbours": {"Hf1": "4 As at 2.89 Å, 8 Hf (2 at 3.07, 4 at 3.23 and 2 at 3.55 Å) and 1 Ir at 3.08 Å", "Hf2": "2 Ir at 2.63 Å, 2 As at 2.83 Å and 10 Hf at 3.07 to 3.55 Å", "Ir": "9 Hf (6 at 2.63 and 3 at 3.08 Å)", "As": "9 Hf (3 at 2.83 and 6 at 2.89 Å)"}, "shortest_distances_of_other_pairs_Å": {"Ir–Ir": 3.55}, "lowest_mixture_of_other_formulas": [{"formula": "Hf2As", "space_group": "Pnnm", "share_of_atoms": 0.667, "formation_energy_eV_per_atom": -0.904, "structure_is_from": "the Materials Project"}, {"formula": "Hf2Ir", "space_group": "Pnma", "share_of_atoms": 0.333, "formation_energy_eV_per_atom": -0.812, "structure_is_from": "OQMD"}], "energy_above_that_mixture_meV_per_atom": 34}, "structure": {"cell": {"a": 7.522, "c": 3.55}, "sites": [["Hf", "3f", 0.4097, 0, 0], ["Hf", "3g", 0.742, 0, 0.5], ["Ir", "1a", 0, 0, 0], ["As", "2d", "1/3", "2/3", 0.5]], "relaxed_in": "r²SCAN", "before_relaxation": {"source": "a calculated one from the Open Quantum Materials Database", "space_group": "P-62m", "cell": {"a": 7.553, "c": 3.549}, "sites": [["Hf", "3f", 0.4089, 0, 0], ["Hf", "3g", 0.7414, 0, 0.5], ["Ir", "1a", 0, 0, 0], ["As", "2d", "1/3", "2/3", 0.5]]}}, "notes_on_the_results": {"notes": ["Through its 4 As, Hf1 shares edges with 8 Hf, and corners with 16 Hf (Hf–As–Hf 69 to 142°). Through its 2 As, Hf2 shares edges with 2 Hf, and corners with 12 Hf (Hf–As–Hf 69 to 142°). That count leaves out Ir.", "No lower state came from starting with parallel spins."]}, "run_times": {"relaxation_and_ground_state": ["The learned potential PET-MAD, first guess at the structure, which DFT may not use (9 atoms): 13 s on 4 vCPUs (AMD EPYC).", "r²SCAN single point, 5 runs (9 atoms): from 22 s (63 k-points, spin-polarised) to 47 s (250 k-points, spin-polarised, light settings) on 4 vCPUs (Intel Xeon), summing to 2.8 min.", "r²SCAN relaxation (9 atoms, 250 k-points, 6 steps): 47 s on 4 vCPUs (Intel Xeon).", "r²SCAN single point with band energies (9 atoms, 297 k-points, bands at 140 k-points): 24 s on 16 vCPUs (Intel Xeon).", "r²SCAN single point with density of states (9 atoms, 128 k-points, 1,024-point k-mesh for the density of states): 43 s on 4 vCPUs (Intel Xeon).", "r²SCAN+SOC single point with density of states (9 atoms, 128 k-points, 1,024-point k-mesh for the density of states): 51 s on 16 vCPUs (Intel Xeon).", "Together these used 38 vCPU-minutes."]}}